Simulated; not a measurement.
{"formula": "Hf2Pt9Ge", "space_group": "P4/mmm", "property": "optical response and colour of a metal", "method": {"name": "r²SCAN", "program": "dft", "known_error": "In our tests on 21 metals, its reflectance near 633 nm missed the measured one by 4 percentage points in the median, but by 19 to 28 in copper, TiN and AuAl₂, and in an earlier test by 38 in VN."}, "notes": ["The spectrum is that of independent particles, without local fields or spin–orbit coupling. The free electrons' damping isn't calculated, but taken as 0.1 eV. The transitions between bands are smeared by 0.1 eV, and their lifetimes, which would smooth peaks and dips, are left out.", "A reflectance is a flat surface's at normal incidence, and the colour is that of its mirror reflection in daylight. They and ε are means over polarisations. The film is free-standing and has that mean ε, and the sunlight is AM1.5G. The sphere is far smaller than the wavelength, and a value for a range is a mean over photon energy.", "The lowest plasmon is taken as the first energy at which ε₁ rises through zero with an ε₂ under 2, or under 5 if that zero is sharp. The strongest peak of energy loss can lie far higher. Over 8 eV ε₁ often grazes zero, so the plasmon can be many eV wide, and another zero could have counted. Its energy hasn't been tested against measurement."], "structure": {"cell": {"a": 3.985, "c": 11.952}, "sites": [["Hf", "2g", 0, 0, 0.3315], ["Pt", "1c", 0.5, 0.5, 0], ["Pt", "2e", 0, 0.5, 0.5], ["Pt", "2h", 0.5, 0.5, 0.3321], ["Pt", "4i", 0, 0.5, 0.1658], ["Ge", "1a", 0, 0, 0]], "relaxed_in": "r²SCAN", "starting_structure": "a calculated one from the Alexandria database"}, "values": {"unscreened_plasma_energy_of_free_electrons_eV": 1.8, "least_unscreened_plasma_energy_over_polarisations_eV": 1.47, "polarisation_of_plasmon_and_onset": "across c", "lowest_plasmon_eV": 23.52, "interband_onset_eV": null, "reflectance_percent": {"450 nm": 59, "550 nm": 57, "633 nm": 58, "650 nm": 58}, "permittivity_at_633_nm": {"ε1": 17, "ε2": 34}, "interband_ε2": {"0.5 eV": 15, "0.75 eV": 17, "1 eV": 21, "1.25 eV": 24, "1.5 eV": 36, "2 eV": 34, "3 eV": 25, "5 eV": 11}, "colour_CIELAB": {"L*": 80, "a*": 1, "b*": -1, "C*": 2}, "sunlight_absorbed_by_an_opaque_piece_percent": 43, "daylight_through_a_10_nm_film_percent": 13, "width_of_hyperbolic_range_eV": 0.0, "absorption_of_a_small_sphere_in_water_um2_per_um3": {"400 to 700 nm": 7.7, "700 to 1350 nm": 2.1}, "mean_interband_ε2_from_800_to_2500_nm": 23}, "ground_state": {"method": "r²SCAN", "program": "dft", "energy_above_hull_meV_per_atom": 74, "magnetic_order": "none"}, "notes_on_the_results": {"notes": ["The free electrons' plasma energy is 1.80 eV (1.9 across c and 1.5 along c). The plasmon is given for light polarised across c, where the crystal conducts best. That polarisation's ε₁ first rises through zero at 0.27 eV, but with an ε₂ of 29 that is too damped to count as a plasmon. The lowest zero that is sharp, or has little loss, is the plasmon at 23.52 eV.", "Up to 8 eV, the mean ε₂ of the transitions between bands has a local peak of 36 at 1.5 eV. For light polarised across c, the ε₂ of the transitions between bands is already over 1 at 0.3 eV, the lowest energy that is looked at, so no onset is given. A clear window, in which it stays under 1 just above the plasmon, is looked for only where the plasmon lies under 5 eV.", "At 633 nm, depending on the polarisation, it reflects 56% across c and 62% along c, a contrast of 7 points by the unrounded values.", "The absorption of a small sphere of it in water has no strong, clear peak between 0.5 and 5 eV, but rises to 49 μm² per μm³ by 5 eV. The sphere's plasmon needs ε₁ near −3.5 and a small ε₂.", "From 4.17 eV to 4.35 eV, ε₁ is negative for one polarisation and positive for another. But to count as hyperbolic it has to be larger in size than ε₂ in both, and no such range is 0.05 eV wide. Within that stretch it comes nearest at 4.24 eV, where ε is −1.4 + 17i across c and 0.42 + 15i along c."]}, "run_times": {"this_property": ["r²SCAN single point with independent-particle optics (12 atoms, 324 k-points, 162-point k-mesh for the optics, 229 bands, k·p interpolation between the k-points): 3.2 min on 4 vCPUs (Intel Xeon)."]}}